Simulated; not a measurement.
{"formula": "Sr2CaAg2Al7", "space_group": "R-3m", "property": "surface energy and work function", "of": {"face": "(1 0 -1 1)", "termination": "half a plane of Ca, with Al at 0.36 Å beneath it as cut"}, "method": {"name": "r²SCAN on a slab", "program": "dft", "known_error": "In our r²SCAN tests, work functions were 0.2 eV too low on average and up to 0.7 (37 faces of 16 crystals), and five elements' mean surface energies within 21% of measurement; compounds' are untested."}, "notes": ["The surface stress is rough: in our test on one face of a metal, it went from 0.8 to 1.9 N/m with the mesh and the thickness.", "The cut leaves half of one plane on each side, and a face that ends in a whole plane can have very different values.", "The slab is bare and stoichiometric. A learned potential (PET-OMat) chose its cut and starting positions, from which r²SCAN relaxed it. A reconstruction may have been missed, and no other thickness was tried."], "values": {"surface_energy_J_per_m2": 0.84, "work_function_eV": 2.74, "tensile_surface_stress_averaged_over_directions_N_per_m": 1.0, "outer_atoms_move_out_from_slab_middle_A": {"Ca": -0.43}}, "structure": {"cell": {"a": 5.71, "c": 27.244}, "sites": [["Sr", "6c", 0, 0, 0.1432], ["Ca", "3a", 0, 0, 0], ["Ag", "6c", 0, 0, 0.3356], ["Al", "3b", 0, 0, 0.5], ["Al", "18h", 0.1644, 0.8356, 0.2539]], "relaxed_in": "r²SCAN", "starting_structure": "a calculated one from the Open Quantum Materials Database", "slab": {"atoms": 72, "thickness_A": 14.6, "surface_cell": {"a": 9.66, "b": 11.42, "gamma": 72.8}}}, "ground_state": {"method": "r²SCAN", "program": "dft", "energy_above_hull_meV_per_atom": 38, "magnetic_order": "none"}, "notes_on_the_results": {"notes": ["The cut breaks 15.2 Sr–Al (3.34 to 3.43 Å), 11.4 Ca–Al (3.58 Å), 7.6 Al–Al (2.82 Å), 5.7 Ca–Ag (3.30 Å), 3.8 Ag–Al (2.75 Å), 3.8 Sr–Sr (3.54 Å), 1.9 Ag–Ag (3.30 Å) and 1.9 Sr–Ca (3.90 Å) bonds per nm², for the two new faces together.", "Another cut of this face gives 0.86 J/m², as the mean of its two sides."]}, "run_times": {"this_property": ["The learned potential PET-OMat, first guess at the structure, which DFT may not use (12 atoms): 11 s on 4 vCPUs (AMD EPYC).", "The learned potential PET-OMat, screening and relaxations of candidate slabs, 3 runs (at most 112 atoms): from 49 s (1 face) to 2.6 min (12 faces) on 16 vCPUs, summing to 5.0 min.", "r²SCAN relaxation in a fixed cell, 5 runs (cell with vacuum): from 32 s (24 atoms, 49 k-points, 4 steps) to 2.4 min (72 atoms, 16 k-points, 5 steps) on 16 vCPUs (Intel Xeon), summing to 7.5 min.", "r²SCAN single point, 10 runs: from 18 s (12 atoms, 840 k-points) to 3.3 min (72 atoms, 30 k-points, cell with vacuum) on 16 vCPUs, summing to 14 min.", "Together these used 7.1 vCPU-hours.", "These runs were for 5 cuts of its faces together."]}}